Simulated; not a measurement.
{"formula": "RbKCeCl6", "space_group": "P-31c", "property": "spin–orbit splittings at the band edges", "method": {"name": "r²SCAN with spin–orbit coupling", "program": "dft", "known_error": "In our tests on 11 semiconductors with no atom heavier than tellurium, r²SCAN's split-off energies were typically 5% under the measured ones (in Carrier and Wei, arXiv:cond-mat/0403409), while its gaps are usually too narrow, and its spin splittings have had only one test against measurement (Sakano et al., arXiv:1205.3005)."}, "notes": ["The bands, and so the gap, were made self-consistent with spin–orbit coupling, with no atom moved.", "The crystal has an inversion, which with time reversal keeps every level twofold, so no band's spins are split.", "Coordinates of k are in the reciprocal axes of the conventional cell.", "The remaining notes are on the crystal's structure and ground state.", "The gap of a halide in r²SCAN+rVV10 is typically 25 to 35% too narrow, by our tests."], "values": {"r²SCAN_gap_without_the_coupling_eV": 1.9, "r²SCAN_gap_with_the_coupling_eV": 1.81, "valence_top_at": "near k = (0.67, −0.33, 0.33)", "conduction_bottom_at": "Γ", "valence_spin_splitting_meV": 0, "valence_spin_splitting_coefficient_α_eV_Å": 0, "conduction_spin_splitting_meV": 0, "conduction_spin_splitting_coefficient_α_eV_Å": 0}, "structure": {"cell": {"a": 7.702, "c": 12.206}, "sites": [["Rb", "2b", 0, 0, 0], ["K", "2c", "1/3", "2/3", 0.25], ["Ce", "2d", "2/3", "1/3", 0.25], ["Cl", "12i", 0.0469, 0.3905, 0.6282]], "relaxed_in": "r²SCAN+rVV10", "starting_structure": "a calculated one from the Alexandria database"}, "ground_state": {"method": "r²SCAN+rVV10", "program": "dft", "energy_above_hull_meV_per_atom": 40, "magnetic_order": "none"}, "notes_on_the_results": {"notes": ["Without the coupling, neither edge is a threefold level that lies clear of the other bands, so no split-off energy is given."]}, "run_times": {"this_property": ["r²SCAN single point, 2 runs (18 atoms): 11 s (18 k-points) and 14 s (75 k-points) on 4 vCPUs (AMD EPYC).", "r²SCAN single point with band energies, 2 runs (18 atoms, 18 k-points): 11 s (bands at 31 k-points) and 12 s (bands at 34 k-points) on 16 vCPUs (AMD EPYC).", "r²SCAN+SOC single point with band energies (18 atoms, 18 k-points, with a search for the band edges over many further k-points): 15 s on 16 vCPUs (AMD EPYC).", "Together these used 12 vCPU-minutes."]}}